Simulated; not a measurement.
{"formula": "C2H24Co2N22O8", "space_group": "P-1", "property": "relaxed structure and formation energy", "method": {"name": "r²SCAN+rVV10", "program": "dft", "known_error": "On molecular and organic crystals with hydrogen in our tests, none with a Hubbard U, it put 14 formation energies 0.1 eV per atom below their measured enthalpies, and made volumes 5% too small, on average. Its competing phases and elements may have used any of our builds. Put on one zero, their energies agreed within 0.13 meV per atom in nine of ten, but about one magnetic run in fifty ended in another state."}, "notes": ["The hull is built from a list of measured and predicted phases of these elements, in the same method. Most of those were relaxed by a learned potential and then loosely by DFT, which in a few left the potential's cell as it was.", "In our tests the cohesive energies of 22 transition metals missed by 0.4 eV per atom on average, and a compound carries its elements' errors in proportion.", "The formation energy leaves out zero-point energy, which matters with so much hydrogen, and in our tests those of compounds rich in N–H bonds lay 0.06 to 0.19 eV per atom below their measured enthalpies.", "The cohesive energy is relative to free atoms, and not to free molecules.", "An organic compound can lie far above the hull and still keep, since its bonds change only over high barriers.", "The groups are judged by their atoms' distances, and leave out bonds to metals.", "A label such as O1 counts that element's sites, in the structure's order.", "The formation energy is relative to ferromagnetic fcc Co (lower in r²SCAN+rVV10 than its usual form), graphite, O₂ molecules, N₂ molecules and H₂ molecules.", "Our list of phases has no other structure of this formula, so none was compared.", "In a crystal of molecules, the gap in r²SCAN+rVV10 was typically 35 to 45% narrower than by G₀W₀ in our tests."], "structure": {"cell": {"a": 7.078, "b": 7.197, "c": 10.091, "alpha": 96.49, "beta": 106.57, "gamma": 94.27}, "sites": [["Co", "2i", 0.0294, 0.2545, 0.2546], ["C", "2i", 0.4552, 0.3407, 0.8487], ["O", "2i", 0.045, 0.7117, 0.4909], ["O", "2i", 0.0808, 0.2047, 0.9941], ["O", "2i", 0.2793, 0.6301, 0.6539], ["O", "2i", 0.335, 0.1485, 0.1539], ["N", "2i", 0.0092, 0.5018, 0.8071], ["N", "2i", 0.0819, 0.0168, 0.3252], ["N", "2i", 0.116, 0.6896, 0.6144], ["N", "2i", 0.1655, 0.1964, 0.1186], ["N", "2i", 0.2184, 0.8566, 0.8832], ["N", "2i", 0.2779, 0.3675, 0.3919], ["N", "2i", 0.305, 0.2293, 0.7549], ["N", "2i", 0.3748, 0.6699, 0.1841], ["N", "2i", 0.3842, 0.1487, 0.6621], ["N", "2i", 0.4235, 0.7898, 0.3015], ["N", "2i", 0.4223, 0.4567, 0.9566], ["H", "2i", 0.0392, 0.0831, 0.7087], ["H", "2i", 0.0267, 0.4088, 0.7287], ["H", "2i", 0.1115, 0.5526, 0.1666], ["H", "2i", 0.1334, 0.5007, 0.8893], ["H", "2i", 0.12, 0.0368, 0.4317], ["H", "2i", 0.1987, 0.9589, 0.302], ["H", "2i", 0.226, 0.8092, 0.9759], ["H", "2i", 0.2261, 0.9997, 0.9031], ["H", "2i", 0.2916, 0.3175, 0.4845], ["H", "2i", 0.2858, 0.5103, 0.4132], ["H", "2i", 0.3387, 0.822, 0.8532], ["H", "2i", 0.396, 0.3336, 0.3586]], "relaxed_in": "r²SCAN+rVV10", "before_relaxation": {"source": "a measured one from the Crystallography Open Database", "space_group": "P-1", "cell": {"a": 7.123, "b": 7.34, "c": 10.138, "alpha": 96.49, "beta": 105.79, "gamma": 95.1}, "sites": [["Co", "2i", 0.0292, 0.2528, 0.2552], ["C", "2i", 0.4562, 0.3438, 0.848], ["O", "2i", 0.0433, 0.7135, 0.4888], ["O", "2i", 0.081, 0.2059, 0.9937], ["O", "2i", 0.2774, 0.6373, 0.6484], ["O", "2i", 0.334, 0.1555, 0.1506], ["N", "2i", 0.0095, 0.5077, 0.8055], ["N", "2i", 0.081, 0.0183, 0.3231], ["N", "2i", 0.1153, 0.6939, 0.6115], ["N", "2i", 0.1648, 0.199, 0.1169], ["N", "2i", 0.2175, 0.8587, 0.8795], ["N", "2i", 0.2761, 0.3655, 0.3902], ["N", "2i", 0.3059, 0.2393, 0.7543], ["N", "2i", 0.3722, 0.6741, 0.1787], ["N", "2i", 0.387, 0.1522, 0.6645], ["N", "2i", 0.4206, 0.7954, 0.2956], ["N", "2i", 0.4228, 0.4647, 0.9546], ["H", "2i", 0.025, 0.069, 0.707], ["H", "2i", 0.032, 0.431, 0.74], ["H", "2i", 0.092, 0.539, 0.17], ["H", "2i", 0.11, 0.514, 0.882], ["H", "2i", 0.113, 0.04, 0.412], ["H", "2i", 0.175, 0.973, 0.295], ["H", "2i", 0.225, 0.824, 0.952], ["H", "2i", 0.233, 0.978, 0.899], ["H", "2i", 0.278, 0.329, 0.46], ["H", "2i", 0.278, 0.477, 0.411], ["H", "2i", 0.321, 0.834, 0.854], ["H", "2i", 0.373, 0.34, 0.366]]}}, "values": {"formation_energy_eV_per_atom": -0.301, "energy_above_hull_meV_per_atom": 255, "cohesive_energy_eV_per_atom": 3.92, "band_gap_eV": 2.21, "gap_is_direct": false, "least_direct_gap_eV": 2.24, "density_g_per_cm3": 2.06, "volume_Å3_per_atom": 8.39, "magnetic_order": "none", "covalent_groups_of_non_metals_per_formula_unit": {"C2N10": 1, "NO2": 4, "NH3": 8}, "dimensions_of_bonding": 0, "is_polar": false, "nearest_neighbours_Å": {"N–H": 1.02, "O–N": 1.24, "N–N": 1.26, "C–N": 1.34, "Co–N": 1.92}, "neighbours": {"Co": "6 N (2 at 1.92, 1 at 1.94 and 3 at 1.95 Å) [CoN₆ octahedron]", "C": "3 N (2 at 1.34 and 1 at 1.38 Å)", "O1, O2, O3 and O4": "1 N at 1.24 Å", "N1, N2, N5 and N6": "3 H at 1.02 to 1.03 Å and 1 Co at 1.94 to 1.95 Å", "N3 and N4": "2 O at 1.24 Å (120° apart) and 1 Co at 1.92 Å", "N7, N8 and N11": "1 N at 1.26 to 1.33 Å and 1 C at 1.34 to 1.38 Å (N–N–C 105 to 114°)", "N9 and N10": "2 N at 1.32 to 1.33 Å (109 to 110° apart)", "H1 and H3": "1 N at 1.03 Å, facing 1 N at 1.94 to 1.99 Å (N–H···N 161 to 166°)", "H2, H8, H11 and H12": "1 N at 1.02 Å, facing 1 O at 2.13 to 2.24 Å (N–H···O 117 to 152°)", "H4, H6 and H9": "1 N at 1.02 to 1.03 Å, facing 1 N at 2.02 to 2.25 Å (N–H···N 148 to 162°)", "H5": "1 N at 1.02 Å, facing 1 N at 2.53 Å (N–H···N 148°)", "H7": "1 N at 1.02 Å, facing 1 N at 2.43 Å (N–H···N 156°)", "H10": "1 N at 1.02 Å, facing 1 O at 2.50 Å (N–H···O 115°)"}, "lowest_mixture_of_other_formulas": [{"formula": "NH4CH2O2N", "space_group": "Ibam", "share_of_atoms": 0.379, "formation_energy_eV_per_atom": -0.731, "structure_is_from": "the Materials Project"}, {"formula": "N2", "space_group": "P4_2/mnm", "share_of_atoms": 0.257, "formation_energy_eV_per_atom": -0.047, "structure_is_from": "the Materials Project"}, {"formula": "NH3·H2O", "space_group": "Pbca", "share_of_atoms": 0.161, "formation_energy_eV_per_atom": -0.675}, {"formula": "NH3", "space_group": "P2_13", "share_of_atoms": 0.123, "formation_energy_eV_per_atom": -0.365, "structure_is_from": "the Materials Project"}, {"formula": "Co3O4", "space_group": "Fd-3m", "share_of_atoms": 0.081, "formation_energy_eV_per_atom": -1.409, "structure_is_from": "the Materials Project"}], "energy_above_that_mixture_meV_per_atom": 255}, "measured": ["Measured at 133 K: a = 7.123 Å, b = 7.340 Å, c = 10.138 Å, α = 96.49°, β = 105.79° and γ = 95.10° (Deblitz et al., Inorg. Chem. Front., 2014; COD 4348256). The relaxed volume is 3.2% smaller. In the measured cell, the relaxed fractional coordinates put every atom but H within 0.08 Å of its measured place, and every H within 0.28 Å. A measured place of H is often rough, above all where it was found with X-rays, which hardly see H and put it too near the atom that it is bonded to.", "Measured: volume 8.67 Å³/atom (133 K, diffraction)."], "notes_on_the_results": {"notes": ["DFT reaches this structure both by itself and after a learned potential has taken the relaxation's first steps. No distortion of lower symmetry was looked for, except any that an order of spins or orbitals brings, so the crystal may be unstable against one.", "The strongest bonds, judged by their lengths, form separate CoO₄N₆H₁₂ and C₂N₁₀ groups, and the shortest contact between those is N–H at 1.94 Å. Between atoms other than H it is N–N at 2.93 Å.", "The relaxed crystal is itself among the listed phases, and the Materials Project or the COD lists a sample in its space group.", "No lower state came from starting with parallel or opposed spins.", "The band gap is indirect, from the zone-boundary point k = (0, 0, 0.5) to the zone-boundary point k = (0.5, 0, −0.5). The least direct gap lies at the zone-boundary point k = (0, 0, 0.5). Here k is in the reciprocal axes of the conventional cell."]}, "run_times": {"relaxation_and_ground_state": ["The learned potential PET-OMat, first guess at the structure, which DFT may not use (58 atoms): 46 s on 4 vCPUs (AMD EPYC).", "r²SCAN+rVV10 single point, 19 runs: from 6 s (58 atoms, 12 k-points, light settings) to 73 s (58 atoms, 72 k-points, spin-polarised, light settings) on 16 vCPUs, summing to 11 min.", "r²SCAN+rVV10 relaxation, 5 runs (58 atoms): from 11 s (24 k-points, 2 steps) to 38 s (24 k-points, 15 steps) on 16 vCPUs, summing to 2.0 min.", "r²SCAN+rVV10 single point with band energies, 2 runs (58 atoms, 24 k-points): 9 s (bands at 37 k-points) and 19 s (bands at 106 k-points) on 16 vCPUs (AMD EPYC).", "Together these used 3.7 vCPU-hours."]}}